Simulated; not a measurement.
{"series": "Capture at the levels of Mg_Si–v_C in 4H-SiC", "what_changes": "the charge", "about": "These values are gathered from the members' own records, and the series may have further members that aren't given here. A pair of members is compared in the methods that have both. The methods disagree on it if two put it in opposite orders, each by more than any stated margin, and it's otherwise too close to tell if one is within that margin. Signs are counted likewise. A percentage is null where the mean size is within the margin. Agreement between methods doesn't show that they're right.", "quantities": [{"quantity": "the level above the valence band, in eV", "methods_and_checks": ["DFT, in supercells of 120 to 224 sites, with the screened hybrid HSE06, r²SCAN with 1/ε∞ of exact exchange (DD-r²SCAN), the middle-range hybrid HISS and plain r²SCAN. Each has its own band edges and its own curves, along the line between the two charges' minima. A small v is a vacancy. HSE06's levels passed their lab check, missing 55 measured ones, mostly in Si, Ge and GaN, by 0.13 eV on average (10% of the gap), while HISS's and r²SCAN's failed it. HSE06's differences within a host missed by 0.14 eV, nearly their own mean size, its only three in oxides were about 0.4 eV too shallow, and no gate oxide or silicon nitride was checked."], "members": [{"member": "(+1/0)", "note": "It lies on the hexagonal site of Si and the quasi-cubic site of C.", "HSE06": 0.35, "DD-r²SCAN": 0.5, "HISS": 0.6, "r²SCAN": 0.08}, {"member": "(0/-1)", "note": "It lies on the hexagonal site of C and the quasi-cubic site of Si.", "HSE06": 2.26, "DD-r²SCAN": 2.35, "HISS": 2.58, "r²SCAN": 1.83}, {"member": "(-1/-2)", "note": "It lies on the hexagonal site of C and the quasi-cubic site of Si. Its own record has further notes.", "HSE06": 2.83, "DD-r²SCAN": 3.06, "HISS": 3.25, "r²SCAN": 2.49}], "agreement": {"margin": 0.03, "all methods": {"on_each_member's_sign": {"agree": 3, "disagree": 0}, "on_each_pair's_order": {"agree": 3, "disagree": 0}}, "DD-r²SCAN against HSE06": {"on_each_member's_sign": {"agree": 3, "disagree": 0}, "on_each_pair's_order": {"agree": 3, "disagree": 0}, "mean_difference": 0.157, "mean_absolute_difference_as_percent_of_the_mean_size": 8.6, "mean_absolute_difference_in_changes_between_members_as_percent_of_their_mean_size": 5.6}, "HISS against HSE06": {"on_each_member's_sign": {"agree": 3, "disagree": 0}, "on_each_pair's_order": {"agree": 3, "disagree": 0}, "mean_absolute_difference_as_percent_of_the_mean_size": 18.2, "mean_absolute_difference_in_changes_between_members_as_percent_of_their_mean_size": 6.9}, "r²SCAN against HSE06": {"on_each_member's_sign": {"agree": 3, "disagree": 0}, "on_each_pair's_order": {"agree": 3, "disagree": 0}, "mean_difference": -0.347, "mean_absolute_difference_as_percent_of_the_mean_size": 19.1, "mean_absolute_difference_in_changes_between_members_as_percent_of_their_mean_size": 6.5}}}, {"quantity": "the mean of the two charges' relaxation energies, in eV", "methods_and_checks": ["DFT, in supercells of 120 to 224 sites, with the screened hybrid HSE06, r²SCAN with 1/ε∞ of exact exchange (DD-r²SCAN), the middle-range hybrid HISS and plain r²SCAN. Each has its own band edges and its own curves, along the line between the two charges' minima. A small v is a vacancy. These missed their lab check: 20 in HSE06, mostly in GaN, were too large by 0.17 eV on average (53% of their mean), as an offset and not a factor, though changes within a host were good to 28%."], "members": [{"member": "(+1/0)", "note": "It lies on the hexagonal site of Si and the quasi-cubic site of C.", "HSE06": 0.37, "DD-r²SCAN": 0.4, "HISS": 0.49, "r²SCAN": 0.27}, {"member": "(0/-1)", "note": "It lies on the hexagonal site of C and the quasi-cubic site of Si.", "HSE06": 0.45, "DD-r²SCAN": 0.47, "HISS": 0.51, "r²SCAN": 0.42}, {"member": "(-1/-2)", "note": "It lies on the hexagonal site of C and the quasi-cubic site of Si. Its own record has further notes.", "HSE06": 0.43, "DD-r²SCAN": 0.45, "HISS": 0.48, "r²SCAN": 0.41}], "agreement": {"margin": 0.03, "all methods": {"on_each_member's_sign": {"agree": 3, "disagree": 0}, "on_each_pair's_order": {"agree": 0, "disagree": 0, "too_close_to_tell": 3}}, "DD-r²SCAN against HSE06": {"on_each_member's_sign": {"agree": 3, "disagree": 0}, "on_each_pair's_order": {"agree": 2, "disagree": 0}, "mean_difference": 0.0233, "mean_absolute_difference_as_percent_of_the_mean_size": 5.6, "mean_absolute_difference_in_changes_between_members_as_percent_of_their_mean_size": 12.5}, "HISS against HSE06": {"on_each_member's_sign": {"agree": 3, "disagree": 0}, "on_each_pair's_order": {"agree": 0, "disagree": 0, "too_close_to_tell": 3}, "mean_difference": 0.0767, "mean_absolute_difference_as_percent_of_the_mean_size": 18.4, "mean_absolute_difference_in_changes_between_members_as_percent_of_their_mean_size": 87.5}, "r²SCAN against HSE06": {"on_each_member's_sign": {"agree": 3, "disagree": 0}, "on_each_pair's_order": {"agree": 2, "disagree": 0}, "mean_difference": -0.05, "mean_absolute_difference_as_percent_of_the_mean_size": 12.0, "mean_absolute_difference_in_changes_between_members_as_percent_of_their_mean_size": 100.0}}}, {"quantity": "the classical barrier to capturing an electron, in eV, where the level is in the gap and the curves give one under 2.5", "methods_and_checks": ["DFT, in supercells of 120 to 224 sites, with the screened hybrid HSE06, r²SCAN with 1/ε∞ of exact exchange (DD-r²SCAN), the middle-range hybrid HISS and plain r²SCAN. Each has its own band edges and its own curves, along the line between the two charges' minima. A small v is a vacancy. These missed their lab check: half of 16 in HSE06 were 0.12 to 2.3 eV where the measured activation energy is under 0.09, so a high one doesn't show that the real capture is slow."], "members": [{"member": "(+1/0)", "note": "It lies on the hexagonal site of Si and the quasi-cubic site of C. HSE06's is over 2.5."}, {"member": "(0/-1)", "note": "It lies on the hexagonal site of C and the quasi-cubic site of Si. DD-r²SCAN's, HISS's and r²SCAN's rest on an extended curve."}, {"member": "(-1/-2)", "note": "It lies on the hexagonal site of C and the quasi-cubic site of Si. Its own record has further notes.", "HSE06": 0.01, "DD-r²SCAN": 0.0, "HISS": 0.0, "r²SCAN": 0.05}]}, {"quantity": "the classical barrier to capturing a hole, in eV, where the level is in the gap and the curves give one under 2.5", "methods_and_checks": ["DFT, in supercells of 120 to 224 sites, with the screened hybrid HSE06, r²SCAN with 1/ε∞ of exact exchange (DD-r²SCAN), the middle-range hybrid HISS and plain r²SCAN. Each has its own band edges and its own curves, along the line between the two charges' minima. A small v is a vacancy. These missed their lab check: half of 16 in HSE06 were 0.12 to 2.3 eV where the measured activation energy is under 0.09, so a high one doesn't show that the real capture is slow."], "members": [{"member": "(+1/0)", "note": "It lies on the hexagonal site of Si and the quasi-cubic site of C. DD-r²SCAN's and HISS's rest on an extended curve.", "HSE06": 0.0, "DD-r²SCAN": 0.02, "HISS": 0.01, "r²SCAN": 0.03}, {"member": "(0/-1)", "note": "It lies on the hexagonal site of C and the quasi-cubic site of Si."}, {"member": "(-1/-2)", "note": "It lies on the hexagonal site of C and the quasi-cubic site of Si. Its own record has further notes. HSE06's is over 2.5."}]}]}